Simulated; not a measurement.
{"formula": "Ba5IrAg", "space_group": "C2/c", "property": "Mössbauer parameters", "of": {"nucleus": "193Ir"}, "method": {"name": "r²SCAN", "program": "dft", "known_error": "These runs use's own PAW data, which differ from the ground state's."}, "notes": ["Spin–orbit coupling is left out, which can move the gradients at and beside Ir. In our tests it moved some heavy elements' by next to nothing, and Bi's in Bi₂Se₃ by over half."], "structure": {"cell": {"a": 13.842, "b": 9.754, "c": 11.592, "beta": 113.89}, "sites": [["Ba", "4e", 0, 0.0883, 0.25], ["Ba", "8f", 0.0458, 0.2974, 0.9677], ["Ba", "8f", 0.2346, 0.063, 0.6351], ["Ir", "4a", 0, 0, 0], ["Ag", "4e", 0, 0.436, 0.25]], "relaxed_in": "r²SCAN", "starting_structure": "a calculated one from the Alexandria database"}, "values": {"sites": {"Ir": {"isomer_shift_mm_per_s": 3.31, "quadrupole_splitting_mm_per_s": -1.02, "Vzz_1e21_V_per_m2": -6.19, "asymmetry": 0.64, "Vzz_axis": "at 29° to its shortest bond (to Ba)"}}}, "ground_state": {"method": "r²SCAN", "program": "dft", "energy_above_hull_meV_per_atom": 47, "magnetic_order": "none", "kind_of_order_is_decided_in_this_method": false}, "notes_on_the_results": {"notes": ["The parameters are for atoms at rest. Velocities are for the γ ray of 73 keV. The splitting has the sign of eQVzz, for the ground level's tabulated quadrupole moment Q of +751 mb (Stone, IAEA, INDC(NDS)-0833, 2021).", "By Löwdin's projections in the DFT code, Ir's d orbitals hold 8.33 electrons, and dxy + dx²−y² − (dxz + dyz)/2 − dz² is −0.02, with z along the axis of Vzz. These counts move charge from anions to cations, so they compare only between sites with like neighbours, and to about 0.03 electron. A positive imbalance makes Vzz more positive, but uneven p orbitals, which aren't counted, often outweigh it.", "The isomer shift is against Ir metal, from the density at the nucleus by a straight line that is fitted to the measured shifts of 7 sites. So few sites make the known error itself unsure, and five of them are complex ions, which we calculated in salts of our own choice."]}, "run_times": {"this_property": ["r²SCAN single point with electric field gradients (14 atoms, 288 k-points): 71 s on 16 vCPUs (Intel Xeon).", "r²SCAN single point with electric field gradients on a coarser k-mesh as a check (14 atoms, 144 k-points): 2.9 min on 4 vCPUs (Intel Xeon).", "r²SCAN single point (14 atoms, 144 k-points): 39 s on 16 vCPUs (Intel Xeon).", "Together these used 41 vCPU-minutes."]}}